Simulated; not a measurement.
{"fragment": "MoO2(acac)2", "formula": "MoC10H14O6", "covered_by": "Zn*, 25 in the cell, or 14.3 a nm²", "abbreviations": {"acac": "acetylacetonate, C5H7O2"}, "face": "Mo(110)", "about": "Part of a network of reactions for the thermal atomic layer deposition of Mo on itself. The slab was cut from the crystal at rev-vdW-DF2's lattice (a = 3.149 Å), and is 6.7 Å thick, with its lowest 50% of atoms held. In rev-vdW-DF2's tests of this slab with Cl, CO and an adatom, a finer k-mesh than the energies' moved an energy of adsorption by up to 0.03 eV (1.5%), a wider cell (where the site was the same) by 0.02 eV (0.8%), and more held layers by 0.02 eV (0.9%), where the percentages are of those energies' mean size. ", "method": "Plane-wave PAW DFT in our DFT code. rev-vdW-DF2 made the structures and vibrations, from starts that learned potentials proposed, and r²SCAN+rVV10, optB88-vdW and RPBE are single points on those structures. optB88-vdW is close kin to rev-vdW-DF2, so their agreement shows little. RPBE has no dispersion, so it binds large fragments too weakly, to the slab and to each other. A star marks what is adsorbed. Energies are electronic, with no zero-point energy unless they say so. PET-MAD ran with D3 dispersion. The slab is Mo100, with its lowest 50 atoms held, in a cell of 1.75 nm² by 30 Å, with a dipole correction. Its k-mesh is 2×2 shifted for structures and 3×3 for energies, which are extrapolated from a Gaussian smearing of 0.2 eV. Each energy had a search for lower electronic states. rev-vdW-DF2's also tested for a magnet, and the other methods have spin only where it found one. In a bond or a structure the slab's atoms are marked (s) and the layer's (l), and z is from the slab's highest atom under the layer alone. Atoms count as bonded within 1.22 times the sum of their covalent radii plus 0.1 Å, and hollows of different stacking aren't told apart. Wavenumbers are with the slab held still, so by the reduced mass the stretch of a bond to one of its atoms is too low, by up to about half where that atom is much the lighter. The layer is held still too, so the stretch of a heavy atom's bond to one of its light atoms can be several times too low. The layer serves as the surface. Its atoms stay near their places in the lowest arrangement found in which all touch the slab, and none of the slab's moves by over about 1.8 Å. Each energy is taken against that layer alone. Whatever the equation names is added to the whole layer. Whether such a layer would form, or last at a process's temperature, isn't tested here.", "the_layer_alone_in_rev-vdW-DF2": {"copies_by_their_bonds": {"Zn to 4 Mo": 25}, "contacts_of_bonding_length_between_copies": {"Zn–Zn": 50}}, "known_errors": ["Against 9 binding energies of H, O and small molecules on Ru, Rh and Ir, derived from measurements, the mean absolute error was 0.33 eV (29% of the mean size) in rev-vdW-DF2, 0.49 (43%) in r²SCAN+rVV10, 0.33 (29%) in optB88-vdW and 0.29 (25%) in RPBE. In rev-vdW-DF2, all of them were too strong. RPBE's error is mostly that of NH₃ and two alkanes, which it binds too weakly or not at all. In rev-vdW-DF2, 7 differences between them of over 0.2 eV (0.61 on average) were 25% off, and 100% had the right sign. So rev-vdW-DF2 missed our pass mark (0.2 eV and 25%, with differences under 50% off and 85% right in sign). Trends between faces are barely tested. No measured case had a halogen, a precursor or a large ligand, or was on Mo or a compound.", "In all 26 whole reactions that were checked against tabulated enthalpies (of metal halides, carbonyls and RuO₄), all four methods put the way from the gaseous precursor to the film too far uphill, by a mean 1.6 to 1.9 eV a molecule (47% to 57% of the mean size). Their spread doesn't show this error, and how it's shared among the steps is unknown.", "That check is of clean faces. Among spectators only two values were checked, water's binding among O on Ru and CO's barrier to burning among O on Rh (with 0.44 of a layer, against the measured 0.5), and the mean absolute error was 0.18 eV (20% of the mean size) in rev-vdW-DF2, 0.33 (37%) in r²SCAN+rVV10, 0.18 (21%) in optB88-vdW and 0.27 (30%) in RPBE. These are too few for a pass.", "A lower arrangement may exist. A fragment that is no step's reactant has seldom had such a start.", "Of 161 random states and tops on covered faces, a search twice as long from another seed found one lower by over 0.1 eV for 29 (18%), by 1.12 eV at most, and only a higher one for 25. It found one for 1 of the 2 that had none.", "In 14 random cases with no spin in the narrower cells, VASP's r²SCAN+rVV10 gave the saddles' heights over their two ends within 0.008 eV of this program's on average (1.0% of their mean size), and 0.04 eV at worst."], "search": "The learned potential PET-MAD relaxed 112 starts, and then 96 changes to the lowest. The starts brought the free molecule down onto the layer, so a lower form may lie behind a barrier. Another learned potential relaxed the lowest again, with more starts. DFT relaxed 4 of the proposed structures.", "reaction": "MoO2(acac)2(g) → MoO2(acac)2*", "its_energy_eV": {"covered": {"rev-vdW-DF2": -1.68, "r²SCAN+rVV10": -2.38, "optB88-vdW": -1.95, "RPBE": 0.16, "range": "2.54 eV, 165% of their mean size (0.70 eV without RPBE)", "signs": "differ, but only by RPBE's"}, "clean": {"rev-vdW-DF2": -6.0, "r²SCAN+rVV10": -6.67, "optB88-vdW": -5.95, "RPBE": -2.74}}, "rise_from_the_clean_face_eV": {"rev-vdW-DF2": 4.32, "r²SCAN+rVV10": 4.29, "optB88-vdW": 4.0, "RPBE": 2.9, "range": "1.42 eV, 37% of their mean size (0.32 eV without RPBE)", "signs": "agree"}, "in_rev-vdW-DF2": {"bonded": "O to 1 Zn; O to 3 Zn", "bonded_on_the_clean_face": "Mo to 4 Mo; C to 1 Mo (×2); C to 3 Mo; H to 1 Mo; O to 1 Mo; O to 3 Mo (×2)", "bonds_to_the_slab_Å": {"O30–Zn(l)": [2.02], "O31–Zn(l)": [2.08, 2.12, 2.12]}, "own_bonds_Å": {"C2–C6": 1.5, "Mo1–O7": 2.13, "C6–O7": 1.28, "C6–C8": 1.41, "C8–C10": 1.4, "C10–C11": 1.5, "Mo1–O15": 2.01, "C10–O15": 1.3, "C16–C20": 1.5, "Mo1–O21": 2.03, "C20–O21": 1.3, "C20–C22": 1.4, "C22–C24": 1.4, "C24–C25": 1.5, "Mo1–O29": 2.06, "C24–O29": 1.29, "Mo1–O30": 1.77, "Mo1–O31": 1.97}, "bader_charge_e": -1.0, "bader_charges_e": {"Mo1": 2.4, "C2": 0.01, "C6": 0.76, "O7": -1.15, "C8": -0.05, "C10": 0.69, "C11": 0.01, "O15": -1.13, "C16": 0.01, "C20": 0.71, "O21": -1.14, "C22": -0.04, "C24": 0.74, "C25": 0.02, "O29": -1.13, "O30": -0.95, "O31": -1.12}, "work_function_eV": {"the_layer_alone": 4.58, "with_it": 3.52}, "moment_of_the_cell_μB": 1.09, "wavenumbers_cm-1": "27 39 41 50 56 59 66 77 94 94 98 108 134 140 157 166 176 187 192 216 219 237 246 253 264 278 302 306 332 403 411 425 441 504 515 526 541 573 627 638 642 653 748 771 778 926 930 934 939 993 999 1003 1006 1007 1011 1013 1016 1175 1177 1264 1270 1337 1342 1344 1347 1352 1354 1402 1407 1410 1414 1419 1419 1428 1430 1475 1490 1518 1521 2908 2919 2931 2954 2971 2973 2994 3007 3041 3046 3047 3053 3115 3116", "structure_Å": "Mo1 0.00 0.00 5.08; C2 3.12 -2.88 6.36; H3 3.55 -2.29 7.19; H4 3.76 -2.70 5.48; H5 3.15 -3.95 6.60; C6 1.73 -2.39 6.07; O7 1.59 -1.12 5.94; C8 0.67 -3.30 5.95; H9 0.86 -4.36 6.14; C10 -0.65 -2.93 5.67; C11 -1.78 -3.90 5.77; H12 -2.38 -3.67 6.66; H13 -2.45 -3.80 4.90; H14 -1.42 -4.94 5.84; O15 -1.00 -1.72 5.34; C16 2.96 3.10 5.84; H17 3.29 3.66 6.72; H18 2.66 3.81 5.04; H19 3.80 2.51 5.43; C20 1.81 2.18 6.14; O21 1.40 1.47 5.13; C22 1.24 2.14 7.42; H23 1.67 2.80 8.17; C24 0.17 1.34 7.81; C25 -0.38 1.41 9.20; H26 -0.31 0.42 9.67; H27 0.16 2.14 9.82; H28 -1.45 1.67 9.17; O29 -0.43 0.49 7.04; O30 -1.27 0.89 4.23; O31 0.77 -0.61 3.37; Zn(l) -1.71 1.19 2.28; Zn(l) 1.28 1.05 2.16; Zn(l) 2.26 -1.62 2.24; Zn(l) -0.61 -1.58 2.15"}, "notes": ["MoO2(acac)2* is bound differently on the clean face (Mo to 4 Mo; C to 1 Mo (×2); C to 3 Mo; H to 1 Mo; O to 1 Mo; O to 3 Mo (×2)), so the two faces' values are of unlike states."], "doubts": ["Some of these results are doubtful; see the notes after them."], "notes_on_the_results": {"doubts": ["In rev-vdW-DF2 1 of 4 starts of MoO2(acac)2* on the clean face didn't stay as they were. The lowest of those became MoO(acac)2* + O*, 0.04 eV below the given state, which may be short-lived."]}, "run_times": ["a search for a fragment's layers with the learned potential PET-MAD (137 atoms): 2,254 s on 16 vCPUs (AMD EPYC).", "anneals by molecular dynamics, and relaxations with a learned potential, and not DFT (125 atoms): 164 s on one shared H100.", "relaxations with a learned potential, and not DFT, 2 runs (125 to 156 atoms): 1 to 58 s each on one shared H100.", "rev-vdW-DF2 relaxation of a slab in our DFT code, 5 runs (125 to 156 atoms): 340 to 4,649 s each on 16 vCPUs (AMD EPYC, Intel Xeon).", "rev-vdW-DF2 single point on a slab in our DFT code, with a search for lower electronic states, 2 runs (125 atoms): 141 to 815 s each on 16 vCPUs (AMD EPYC, Intel Xeon).", "a search for a fragment's poses with the learned potential PET-MAD (156 atoms): 1,525 s on 16 vCPUs (AMD EPYC).", "a run of our DFT code that needed more memory (125 atoms): 448 s on 16 vCPUs (Intel Xeon).", "rev-vdW-DF2 single point on a slab in our DFT code, with a search for lower electronic states, 3 runs (125 to 156 atoms): 589 to 948 s each on 32 vCPUs (AMD EPYC, Intel Xeon).", "r²SCAN+rVV10 single point on a slab in our DFT code, with a search for lower electronic states (125 atoms): 1,490 s on 16 vCPUs (AMD EPYC).", "optB88-vdW single point on a slab in our DFT code, with a search for lower electronic states (125 atoms): 307 s on 16 vCPUs (Intel Xeon).", "RPBE single point on a slab in our DFT code, with a search for lower electronic states (125 atoms): 145 s on 16 vCPUs (AMD EPYC).", "rev-vdW-DF2 force constants of an adsorbate by finite differences in our DFT code, 6 runs (156 atoms): 3,676 to 6,516 s each on 16 vCPUs (AMD EPYC, Intel Xeon).", "r²SCAN+rVV10 single point on a slab in our DFT code, with a search for lower electronic states (156 atoms): 688 s on 32 vCPUs (Intel Xeon).", "optB88-vdW single point on a slab in our DFT code, with a search for lower electronic states (156 atoms): 554 s on 32 vCPUs (AMD EPYC).", "RPBE single point on a slab in our DFT code, with a search for lower electronic states (156 atoms): 365 s on 32 vCPUs (AMD EPYC)."]}